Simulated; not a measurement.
{"material": "amorphous Si₄₇Te₂₇Se₂₆", "nominal_atomic_percent": {"Se": 26.0, "Si": 47.0, "Te": 27.0}, "how_its_cells_were_made": "A learned potential (a NEP) cooled 6 melts of about 100 atoms (starting temperature 1200 K) at 0.7 K/ps, under 0.3 GPa, and another, PET-MAD, annealed them. VASP, in r²SCAN+rVV10 without spin, then relaxed each glass's atoms and volume at 0 K. The melts were cooled under a load, which was chosen to bring six trial glasses near their measured densities. So fast a quench leaves more disorder than a real glass has, and the composition may really crystallise or unmix.", "cell": "Number 2 of 6. One cell's values scatter about the glass's.", "atoms_in_the_cell": {"Se": 26, "Si": 47, "Te": 27}, "structure": {"method": "A learned potential's quench, last relaxed in r²SCAN+rVV10 by our DFT code.", "cubic_cell_side_angstrom": 14.62, "positions_angstrom": {"Se": [[11.02, 12.55, 6.64], [10.58, 1.4, 3.27], [5.16, 3.08, 7.07], [13.14, 0.46, 5.65], [4.81, 11.18, 4.59], [3.83, 3.23, 1.72], [0.35, 7.43, 7.68], [3.87, 8.83, 11.54], [13.02, 9.58, 4.99], [4.57, 6.04, 13.83], [3.98, 0.27, 4.56], [0.71, 10.15, 10.17], [14.54, 13.52, 8.59], [10.59, 7.63, 8.84], [10.99, 3.87, 10.28], [9.54, 7.11, 14.54], [3.39, 12.22, 7.85], [9.02, 1.63, 7.11], [3.24, 5.73, 9.97], [12.24, 12.82, 10.95], [6.97, 7.65, 9.85], [7.94, 13.25, 4.88], [5.82, 12.27, 11.75], [14.62, 4.42, 9.94], [7.66, 5.34, 11.84], [0.8, 12.52, 5.03]], "Si": [[10.54, 13.88, 12.1], [5.98, 7.63, 4.51], [8.13, 3.42, 12.96], [3.95, 5.31, 2.72], [5.67, 1.35, 5.67], [1.88, 4.37, 6.67], [12.6, 0.33, 3.45], [7.91, 10.98, 8.13], [13.99, 8.43, 9.49], [3.25, 6.8, 0.95], [11.64, 10.56, 3.4], [1.41, 5.61, 8.56], [7.39, 0.04, 6.58], [7.63, 7.46, 6.14], [9.05, 10.58, 10.28], [1.63, 9.12, 11.99], [14.55, 3.89, 5.43], [3.0, 2.45, 7.36], [14.44, 11.87, 7.03], [13.24, 7.26, 11.41], [10.4, 5.11, 0.66], [4.16, 3.81, 14.11], [5.0, 10.38, 12.71], [9.51, 6.66, 12.28], [10.75, 3.41, 4.39], [1.63, 5.09, 11.46], [3.88, 8.96, 1.77], [11.54, 5.59, 11.73], [11.37, 10.75, 10.6], [10.0, 2.45, 11.82], [5.74, 9.57, 3.25], [3.87, 7.67, 5.5], [2.03, 14.07, 7.9], [3.01, 9.76, 4.95], [9.09, 8.25, 10.52], [8.65, 3.28, 5.5], [0.71, 7.0, 12.53], [6.77, 8.82, 7.89], [9.48, 10.2, 4.28], [2.74, 5.68, 4.82], [1.9, 11.09, 6.52], [8.99, 11.6, 6.07], [7.88, 11.27, 12.22], [12.42, 10.76, 6.84], [0.31, 1.63, 4.81], [12.04, 9.47, 8.77], [2.23, 0.76, 5.95]], "Te": [[8.61, 3.37, 0.78], [1.14, 10.83, 13.8], [1.99, 3.11, 12.98], [14.61, 1.43, 2.33], [6.4, 5.97, 2.7], [11.65, 1.19, 13.28], [12.14, 9.28, 12.58], [12.4, 12.73, 2.27], [6.98, 2.4, 3.82], [2.71, 1.23, 9.54], [12.21, 4.06, 6.4], [3.7, 11.05, 0.2], [11.81, 9.08, 1.52], [8.0, 5.15, 7.16], [0.75, 6.71, 0.41], [9.39, 12.43, 13.82], [4.25, 8.46, 7.89], [0.37, 5.87, 3.9], [1.64, 9.5, 2.86], [11.33, 5.45, 2.97], [6.71, 13.2, 8.55], [7.04, 9.22, 13.5], [5.81, 2.32, 12.79], [9.91, 7.97, 5.3], [12.44, 4.58, 13.88], [8.99, 0.52, 10.55], [7.98, 10.2, 2.21]]}}, "density": {"method": "The volume that VASP's r²SCAN+rVV10 gave after the learned potential's quench.", "known_error": "It was about 4% under the measured density in 32 chalcogenide glasses and films.", "g_per_cm3": 3.62}, "thermal_conductivity": {"method": "Calculated by the harmonic theory of Allen and Feldman, in r²SCAN+rVV10 without spin, by our plane-wave PAW DFT code. That relaxed the cell's atoms again at its volume, to 0.003 eV/Å, and found its force constants by perturbation theory, at 300 eV and Γ. They were interpolated to 4×4×4 wavevectors, with the long-ranged forces of the Born charges. A mode's diffusivity sums its couplings to the others by the heat flux, and we gave that sum's delta function a Gaussian's standard deviation of 0.52 meV, which is four spacings of the lower half of the modes. The modes have Bose–Einstein statistics, and the structure is frozen at every temperature. Anharmonicity, the long free paths of sound waves, any electrons' heat and a film's interfaces are left out.", "known_error": "It usually reads low, and it failed its check on changes. For about 35 chalcogenide glasses and films at room temperature, it gave a median of about 0.75 of the measured value, and 0.6 to 1.15 for eight in ten. Most bulk selenides read about 0.7, as did Ge₂Sb₂Te₅, the best-measured film, while one laboratory's films and two Te-rich glasses mostly read high. It followed the changes among bulk Ge–Ga–Se glasses, but among like tellurides it did worse than assuming none. Other temperatures are unchecked, and many such glasses soften or crystallise below 600 K.", "at_300_k_w_per_m_k": 0.153, "along_x_y_and_z_at_300_k_w_per_m_k": [0.169, 0.157, 0.132], "by_temperature_w_per_m_k": {"100 K": 0.126, "150 K": 0.139, "200 K": 0.146, "250 K": 0.15, "300 K": 0.153, "400 K": 0.156, "500 K": 0.157, "600 K": 0.158}}, "dielectric_response": {"method": "Perturbation theory in r²SCAN+rVV10 by our DFT code, on one shifted k-point, with the ions' part from the harmonic modes at Γ. One soft mode can dominate that part in a cell.", "known_error": "These weren't checked against measurements, and defect levels in a quenched cell's gap can inflate them. In 99 chalcogenide cells the electronic constant was a median 6% above that of a method in VASP, and the static one 9%. In this cell, the program warned that the k-points may be too few for this response.", "electronic_dielectric_constant": 7.54, "static_dielectric_constant": 9.65, "mean_born_charges_e": {"Se": -1.4, "Si": 1.3, "Te": -0.91}}, "run_times": ["r²SCAN+rVV10 relaxation, perturbation theory with a field and Allen–Feldman sums in our DFT code (100 atoms): 797 s on 16 vCPUs (AMD EPYC)."]}